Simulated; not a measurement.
{"property": "core-level binding energies and their shifts (XPS)", "surface": "bare GaAs(110)", "species": "Pt(MeCp)Me3 (trimethyl(methylcyclopentadienyl)platinum), adsorbed whole. Its Pt is bonded to 1 As of the surface; 1 of its C is bonded to 1 Ga of the surface. Within the adsorbate 3 Pt–C bonds opened.", "structure_from": "r²SCAN+rVV10 in our DFT code relaxed it, after a search with a learned potential. It's the lowest structure found in which the adsorbate stays whole, and its reactions, which may lead lower, weren't searched for. In that functional it lies at -1.06 eV from the clean slab and the free adsorbate.", "series": ["Core levels after adsorption of Pt(MeCp)Me3 on the bare (110) faces of zinc-blende semiconductors, changing the compound"], "slab": "The slab was cut from the bulk crystal, with 5 atomic layers and a bare, relaxed back. The lowest 2 are held. Here its cell has 30 Ga, 30 As, Pt, 9 C and 16 H in all, on 1.35 nm², which makes 0.74 of the added species per nm².", "definition": "A binding energy is the energy that takes one electron out of that atom's core shell, with the other electrons relaxed and the nuclei held, as in the main line of an X-ray photoelectron spectrum (XPS). It counts from the clean face's vacuum level, with the substrate's own lines held where they are on the clean face, as spectra are aligned in practice. A measured spectrum counts from the sample's Fermi level, and so lies several eV lower, so it's the distances between the lines here, the substrate's included, that compare with one. A shift is this line less the other, so that a positive one is a higher binding energy. Its initial-state part is the change in the depth of the shell's Kohn–Sham level without a hole, and its final-state part is the rest, which is negative where the hole is better screened. Satellites, multiplets and vibrations are left out.", "method": "Plane-wave PAW DFT in VASP 6.6.1, in r²SCAN, HSE06 and PBEsol, all on that one structure, with a cutoff of 450 eV, real-space projectors, Gaussian smearing of 0.05 eV, a shifted 2×2 mesh, and the Coulomb kernel cut off across the vacuum. The PAW files are Ga_d, As_GW, Pt, C and H. Each energy is the difference of two self-consistent total energies, with and without the hole (ΔSCF). The hole is spherical and has no spin, and the rest of the core is frozen. The runs have no spin. The electron leaves the slab. Our own classical correction turns the thin slab, with a hole in every cell, into a thick solid with one hole. It treats the hole as a charge in a layered dielectric (after Komsa and Pasquarello, Phys. Rev. Lett. 110, 095505, 2013), whose permittivity is the slab's own answer to a field in r²SCAN. With a hole the bands' fillings are held, with few or no empty bands, so VASP's warnings of too few bands and of their order are expected. The energy is minimised until a step gains under 3 meV, or for at most 16 steps (twice, if those still gain over 30), in PBEsol from the ground state's orbitals, and then in each other functional from the last one's. That aims at the state which grows out of the ground state, though where the hole pulls an empty level down, electrons can drift into it. HSE06 took one point of that mesh, plus r²SCAN's change from there to the whole mesh. Charges are Bader's, from critic2, and count the hole's own. They're only a rough guide to a shift, since a hole makes its atom's basin swell, and the border between two atoms of one element moves easily. So a species' gain of Bader electrons overstates what the hole draws from the slab, most of all where its atom is bonded to the surface. A bond here is a distance within about 0.4 Å of the sum of two covalent radii.", "scale": "The calculation gives only differences, so each functional is made to match one measured line of each element, which no shift depends on: Pt 4f7/2 at 71.07 eV from the Fermi level in platinum (as given by NIST Technical Note 1289), with HSE06 made to match r²SCAN on Pt(MeCp)Me3 gas instead; C 1s at 290.84 eV in CH4 gas (as given by Wang and Chong, 2025); Ga 2p3/2 at 1116.4 eV from the Fermi level in gallium (as given by the X-Ray Data Booklet), with HSE06 made to match r²SCAN on GaMe3 gas instead; As 3d5/2 at 41.7 eV from the Fermi level in arsenic (as given by the X-Ray Data Booklet), with HSE06 made to match r²SCAN on AsH3 gas instead. ", "known_errors": "Our lab check was on bare and ended faces of Si, Ge, diamond and SiC, small organic molecules on Si and Ge, and bare III–V faces. r²SCAN missed 31 measured shifts between two lines of one element in one sample by 0.12 eV on average, or 25% of their mean size (HSE06 by 0.12 eV and PBEsol by 0.14 eV), and by 0.6 at most, and had the right sign in 24 of the 25 of 0.2 eV or more. It missed 6 distances between lines of unlike elements by 0.17 eV on average, or 0.06% (HSE06 by 0.16 eV and PBEsol by 0.24 eV), and by 0.3 at most. In a change of those from one species or surface to another it missed by 0.23 eV, or 25% of the changes' mean size. That met our own marks. It had no case like this one, with such a species on this sort of substrate, so these values' errors may be larger. A transition metal's own line in a compound is less sure: r²SCAN missed 6 measured shifts of Ti, Cr, Fe and Co between gases by 0.45 eV on average, or 18% (HSE06 by 0.30 eV). The scale of Pt, Ga and As is set in a metallic crystal, and carries over to other materials less well. On such scales r²SCAN's binding energies of gases were off from measurements by -0.1 to +0.1 eV for Sn, -1.2 to -0.3 eV for Ti, -1.1 to -0.3 eV for Cr, +0.3 to +0.4 eV for Fe and +0.2 to +0.9 eV for Co (at most 0.3%), and no other element was tested. A distance between such a line and another element's has that error too, and shifts between like compounds should be surer. On the molecules by which we chose the PAW files, r²SCAN's shifts differed on average from those of all-electron PySCF, whose whole core relaxes, by 0.03 eV for Pt (2%; 3 molecules; 0.05 eV in the final-state part alone), 0.05 eV for C (1%; 10 molecules; 0.03 eV in the final-state part alone), 0.04 eV for Ga (2%; 4 molecules; 0.29 eV in the final-state part alone) and 0.07 eV for As (3%; 3 molecules; 0.03 eV in the final-state part alone). In tests on a few insulators and semiconductors, a line moved by 0.03 eV on average and 0.16 at most with the holes twice as far apart, at the same coverage (21 holes, in PBEsol); by 0.03 eV on average and 0.10 at most with a thicker slab (9 holes, in PBEsol); by 0.01 eV on average and 0.08 at most with a finer k-mesh (15 holes, in PBEsol); by 0.03 eV on average and 0.13 at most with a cutoff of 600 eV and exact projectors (9 holes, in r²SCAN). Between our thin slabs of one compound, the distance of the substrate's own lines from each other varies by up to about 0.4 eV (0.7 in SrTiO₃). No shift of a surface species from a free molecule was checked against measurements, and such a one also has the error of the face's vacuum level. The lines are for this coverage, and include the field of the species in the other cells. In three PBEsol tests outside metals, a quarter of the coverage moved a line by 0.14 to 0.37 eV, or 14 to 27% of the species' change to the vacuum level. A line also depends on its structure: bonds 0.02 Å shorter moved one molecule's Hf 4f by 0.22 eV.", "doubts_on_the_structure": ["It counts as whole, but has 4 Pt–C bonds stretched by over 18%, and so has gone part of the way to a reaction."], "substrate": {"about": "Its own lines are of a hole on one atom near the clean slab's middle, which is only 4 Å under its outermost atoms, moved by their initial-state shifts to the mean of that element's atoms there.", "binding_energy_eV": {"Ga 2p3/2": {"r²SCAN": 1121.82, "HSE06": 1121.84, "PBEsol": 1121.66}, "As 3d5/2": {"r²SCAN": 45.7, "HSE06": 45.74, "PBEsol": 45.76}}, "electronic_permittivity_in_the_slab's_middle_in_r²SCAN": 12.2, "change_of_the_vacuum_level_from_the_clean_face's_in_r²SCAN_eV": -0.58}, "lines": [{"line": "Pt 4f7/2", "atom": "Pt1", "which_is": "Pt in Pt(MeCp)Me3, bonded to 4 C, and to As of the surface", "atoms_like_it_with_itself": 1, "bond_lengths_ang": {"C": [2.03, 2.06, 2.07, 2.29], "surface As": [2.56]}, "height_over_the_clean_face's_outermost_heavy_atom_ang": 2.2, "binding_energy_eV": {"r²SCAN": 78.35, "HSE06": 78.32, "PBEsol": 77.95}, "shifts": [{"from": "free Pt(MeCp)Me3's Pt bonded to 8 C", "eV": {"r²SCAN": -0.65, "HSE06": -0.67, "PBEsol": -0.76}, "initial-state_part_in_r²SCAN_eV": 0.89, "final-state_part_in_r²SCAN_eV": -1.54}], "in_r²SCAN": {"bader_charge_without_and_with_the_hole_e": [0.39, 0.37], "species'_gain_of_bader_electrons_with_the_hole": 0.37, "correction_for_the_hole's_images_already_included_eV": 2.58}}, {"line": "C 1s", "atom": "C2", "which_is": "C in Pt(MeCp)Me3, bonded to H and 2 C, and to Ga of the surface", "atoms_like_it_with_itself": 1, "bond_lengths_ang": {"H": [1.09], "C": [1.43, 1.48], "surface Ga": [2.15]}, "height_over_the_clean_face's_outermost_heavy_atom_ang": 1.4, "binding_energy_eV": {"r²SCAN": 288.94, "HSE06": 288.97, "PBEsol": 289.03}, "shifts": [{"from": "free Pt(MeCp)Me3's C bonded to H, 2 C and Pt (the one at 290.20 eV in r²SCAN, 1.41, 1.43 and 2.33 Å from its heavy neighbours)", "eV": {"r²SCAN": -1.25, "HSE06": -1.32, "PBEsol": -1.28}, "initial-state_part_in_r²SCAN_eV": 0.33, "final-state_part_in_r²SCAN_eV": -1.58}], "in_r²SCAN": {"bader_charge_without_and_with_the_hole_e": [-0.28, -1.26], "species'_gain_of_bader_electrons_with_the_hole": 0.31, "correction_for_the_hole's_images_already_included_eV": 2.5}}, {"line": "C 1s", "atom": "C3", "which_is": "C in Pt(MeCp)Me3, bonded to H, 2 C and Pt", "atoms_like_it_with_itself": 1, "bond_lengths_ang": {"H": [1.08], "C": [1.41, 1.48], "Pt": [2.29]}, "height_over_the_clean_face's_outermost_heavy_atom_ang": 1.5, "binding_energy_eV": {"r²SCAN": 288.91, "HSE06": 288.96, "PBEsol": 289.0}, "shifts": [{"from": "free Pt(MeCp)Me3's C bonded to H, 2 C and Pt (the one at 290.01 eV in r²SCAN, 1.42, 1.43 and 2.33 Å from its heavy neighbours)", "eV": {"r²SCAN": -1.1, "HSE06": -1.15, "PBEsol": -1.14}, "initial-state_part_in_r²SCAN_eV": 0.38, "final-state_part_in_r²SCAN_eV": -1.48}], "in_r²SCAN": {"bader_charge_without_and_with_the_hole_e": [-0.16, -1.21], "species'_gain_of_bader_electrons_with_the_hole": 0.22, "correction_for_the_hole's_images_already_included_eV": 2.53}}, {"line": "C 1s", "atom": "C4", "which_is": "C in Pt(MeCp)Me3, bonded to 3 H and Pt", "atoms_like_it_with_itself": 2, "bond_lengths_ang": {"H": [1.09, 1.09, 1.09], "Pt": [2.06]}, "height_over_the_clean_face's_outermost_heavy_atom_ang": 4.2, "doubt": "The hole draws much of an electron from the slab, although it lies over 4 Å above the surface. That state may be weak in a spectrum, whose main line would then lie higher.", "binding_energy_eV": {"r²SCAN": 288.43, "HSE06": 288.43, "PBEsol": 288.47}, "shifts": [{"from": "free Pt(MeCp)Me3's C bonded to 3 H and Pt", "eV": {"r²SCAN": -0.85, "HSE06": -0.86, "PBEsol": -0.92}, "initial-state_part_in_r²SCAN_eV": 0.71, "final-state_part_in_r²SCAN_eV": -1.56}], "in_r²SCAN": {"bader_charge_without_and_with_the_hole_e": [-0.07, -1.05], "species'_gain_of_bader_electrons_with_the_hole": 0.43, "range_of_the_like_atoms'_initial-state_shifts_from_this_one_eV": [0.0, 0.33], "correction_for_the_hole's_images_already_included_eV": 2.77}}, {"line": "C 1s", "atom": "C5", "which_is": "C in Pt(MeCp)Me3, bonded to 3 H and Pt", "atoms_like_it_with_itself": 1, "bond_lengths_ang": {"H": [1.09, 1.09, 1.09], "Pt": [2.03]}, "height_over_the_clean_face's_outermost_heavy_atom_ang": 2.9, "doubt": "Its energy was slow to settle, probably as electrons drifted into a level that the hole pulls down. So every functional's value may include some or all of that transfer, and a measured line may be split, or lie higher. ", "binding_energy_eV": {"r²SCAN": 289.56, "HSE06": 289.62, "PBEsol": 289.54}, "shifts": [{"from": "free Pt(MeCp)Me3's C bonded to 3 H and Pt", "eV": {"r²SCAN": 0.29, "HSE06": 0.33, "PBEsol": 0.16}, "initial-state_part_in_r²SCAN_eV": 1.74, "final-state_part_in_r²SCAN_eV": -1.45}], "in_r²SCAN": {"bader_charge_without_and_with_the_hole_e": [0.01, -1.03], "species'_gain_of_bader_electrons_with_the_hole": 0.28, "correction_for_the_hole's_images_already_included_eV": 2.64}}, {"line": "C 1s", "atom": "C6", "which_is": "C in Pt(MeCp)Me3, bonded to 3 C", "atoms_like_it_with_itself": 1, "bond_lengths_ang": {"C": [1.41, 1.41, 1.49]}, "height_over_the_clean_face's_outermost_heavy_atom_ang": 2.5, "binding_energy_eV": {"r²SCAN": 289.24, "HSE06": 289.34, "PBEsol": 289.3}, "shifts": [{"from": "free Pt(MeCp)Me3's C bonded to 3 C and Pt", "eV": {"r²SCAN": -1.3, "HSE06": -1.3, "PBEsol": -1.38}, "initial-state_part_in_r²SCAN_eV": 0.34, "final-state_part_in_r²SCAN_eV": -1.64}], "in_r²SCAN": {"bader_charge_without_and_with_the_hole_e": [-0.04, -1.21], "species'_gain_of_bader_electrons_with_the_hole": 0.27, "correction_for_the_hole's_images_already_included_eV": 2.57}}, {"line": "C 1s", "atom": "C7", "which_is": "C in Pt(MeCp)Me3, bonded to H and 2 C", "atoms_like_it_with_itself": 1, "bond_lengths_ang": {"H": [1.08], "C": [1.38, 1.41]}, "height_over_the_clean_face's_outermost_heavy_atom_ang": 3.2, "binding_energy_eV": {"r²SCAN": 288.83, "HSE06": 288.85, "PBEsol": 288.87}, "shifts": [{"from": "free Pt(MeCp)Me3's C bonded to H, 2 C and Pt (the one at 289.97 eV in r²SCAN, 1.43, 1.43 and 2.33 Å from its heavy neighbours)", "eV": {"r²SCAN": -1.14, "HSE06": -1.21, "PBEsol": -1.22}, "initial-state_part_in_r²SCAN_eV": 0.14, "final-state_part_in_r²SCAN_eV": -1.28}], "in_r²SCAN": {"bader_charge_without_and_with_the_hole_e": [0.02, -1.24], "species'_gain_of_bader_electrons_with_the_hole": 0.25, "correction_for_the_hole's_images_already_included_eV": 2.64}}, {"line": "C 1s", "atom": "C8", "which_is": "C in Pt(MeCp)Me3, bonded to H and 2 C", "atoms_like_it_with_itself": 1, "bond_lengths_ang": {"H": [1.08], "C": [1.38, 1.43]}, "height_over_the_clean_face's_outermost_heavy_atom_ang": 2.5, "binding_energy_eV": {"r²SCAN": 289.04, "HSE06": 289.12, "PBEsol": 289.06}, "shifts": [{"from": "free Pt(MeCp)Me3's C bonded to H, 2 C and Pt (the one at 290.27 eV in r²SCAN, 1.41, 1.43 and 2.33 Å from its heavy neighbours)", "eV": {"r²SCAN": -1.23, "HSE06": -1.24, "PBEsol": -1.32}, "initial-state_part_in_r²SCAN_eV": 0.36, "final-state_part_in_r²SCAN_eV": -1.59}], "in_r²SCAN": {"bader_charge_without_and_with_the_hole_e": [-0.11, -1.22], "species'_gain_of_bader_electrons_with_the_hole": 0.27, "correction_for_the_hole's_images_already_included_eV": 2.58}}, {"line": "C 1s", "atom": "C9", "which_is": "C in Pt(MeCp)Me3, bonded to 3 H and C", "atoms_like_it_with_itself": 1, "bond_lengths_ang": {"H": [1.09, 1.09, 1.1], "C": [1.49]}, "height_over_the_clean_face's_outermost_heavy_atom_ang": 2.8, "binding_energy_eV": {"r²SCAN": 289.94, "HSE06": 289.95, "PBEsol": 289.86}, "shifts": [{"from": "free Pt(MeCp)Me3's C bonded to 3 H and C", "eV": {"r²SCAN": -0.87, "HSE06": -0.87, "PBEsol": -0.94}, "initial-state_part_in_r²SCAN_eV": 0.59, "final-state_part_in_r²SCAN_eV": -1.46}], "in_r²SCAN": {"bader_charge_without_and_with_the_hole_e": [-0.02, -1.15], "species'_gain_of_bader_electrons_with_the_hole": 0.17, "correction_for_the_hole's_images_already_included_eV": 2.66}}, {"line": "Ga 2p3/2", "atom": "Ga10", "which_is": "surface Ga bonded to 3 As, and to C of the species", "atoms_like_it_with_itself": 1, "bond_lengths_ang": {"As": [2.46, 2.47, 2.49], "species C": [2.15]}, "height_over_the_clean_face's_outermost_heavy_atom_ang": -0.3, "binding_energy_eV": {"r²SCAN": 1121.54, "HSE06": 1121.56, "PBEsol": 1121.42}, "shifts": [{"from": "the substrate's own line", "eV": {"r²SCAN": -0.28, "HSE06": -0.28, "PBEsol": -0.24}, "initial-state_part_in_r²SCAN_eV": -0.46, "final-state_part_in_r²SCAN_eV": 0.18}], "in_r²SCAN": {"bader_charge_without_and_with_the_hole_e": [0.81, 0.76], "correction_for_the_hole's_images_already_included_eV": 2.31}}, {"line": "As 3d5/2", "atom": "As11", "which_is": "surface As bonded to 3 Ga, and to Pt of the species", "atoms_like_it_with_itself": 1, "bond_lengths_ang": {"Ga": [2.42, 2.43, 2.5], "species Pt": [2.56]}, "height_over_the_clean_face's_outermost_heavy_atom_ang": -0.2, "binding_energy_eV": {"r²SCAN": 45.75, "HSE06": 45.82, "PBEsol": 45.82}, "shifts": [{"from": "the substrate's own line", "eV": {"r²SCAN": 0.06, "HSE06": 0.08, "PBEsol": 0.06}, "initial-state_part_in_r²SCAN_eV": -0.04, "final-state_part_in_r²SCAN_eV": 0.1}], "in_r²SCAN": {"bader_charge_without_and_with_the_hole_e": [-0.59, -0.68], "correction_for_the_hole's_images_already_included_eV": 2.31}}], "agreement_of_the_functionals": {"shifts_whose_sign_they_agree_on": 10, "shifts_whose_sign_they_disagree_on": 0, "other_shifts_within_0.1_eV_of_zero_in_one_or_more": 1, "their_mean_span": "0.08 eV, or 9% of the shifts' mean size"}, "clean_face's_top_atoms'_binding_energies_in_r²SCAN_eV": ["As bonded to 3 Ga, 0.0 Å deep: 45.49", "Ga bonded to 3 As, 0.7 Å deep: 1122.11"], "structure": {"about": "In Å, with z along the outward normal. The atoms with lines are numbered, and the rest of the species and the slab's nearest atoms follow.", "cell_ang": [[11.98, 0.0, 0.0], [0.0, 11.295, 0.0], [0.0, 0.0, 24.0]], "atoms": ["Pt1 0.00 0.00 0.00", "C2 -1.31 2.47 -0.84", "C3 0.13 2.15 -0.77", "C4 -0.53 0.52 1.92", "C5 1.76 -0.73 0.70", "C6 0.68 2.93 0.26", "C7 -0.36 3.60 0.93", "C8 -1.56 3.30 0.30", "C9 2.13 3.04 0.57", "Ga10 -1.48 3.82 -2.50", "As11 0.43 -0.73 -2.42", "H -0.24 4.25 1.79", "H 2.74 2.47 -0.15", "H 2.36 2.66 1.57", "H 2.46 4.08 0.54", "H 0.72 1.92 -1.65", "H -2.07 1.76 -1.18", "H -2.54 3.63 0.62", "C -0.67 -1.91 0.41", "H -1.76 -1.86 0.32", "H -0.41 -2.22 1.43", "H -0.27 -2.65 -0.29", "H -1.42 1.14 1.84", "H 0.26 1.09 2.40", "H -0.75 -0.37 2.52", "H 2.51 0.00 0.39", "H 1.72 -0.81 1.78", "H 1.97 -1.70 0.25", "Ga -1.64 -1.83 -2.98", "Ga 2.55 -1.79 -2.94", "As 0.49 5.27 -2.25", "As -3.51 5.18 -2.23", "As -1.53 2.21 -4.40", "Ga 0.43 0.76 -4.42", "As -3.53 -0.54 -2.25", "Ga 2.45 4.05 -2.89", "As 2.45 2.16 -4.42", "As 4.46 -0.52 -2.23"]}, "run_times": ["the ground state of a slab in VASP, in PBEsol and then r²SCAN, with its answer to a field (86 atoms): 897 s on 16 vCPUs (Intel Xeon).", "the ground state of a slab in VASP, in PBEsol and then r²SCAN and then HSE06 (86 atoms): 1,625 s on 16 vCPUs (AMD EPYC).", "a core hole of a slab in VASP, in PBEsol and then r²SCAN, 11 runs (86 atoms): 307 to 620 s each on 16 vCPUs (AMD EPYC, Intel Xeon).", "a core hole of a slab in VASP, in PBEsol and then r²SCAN and then HSE06, 11 runs (86 atoms): 826 to 1,418 s each on 16 vCPUs (AMD EPYC, Intel Xeon)."]}